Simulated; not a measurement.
{"property": "XPS core-level shifts at a defect", "host": "monoclinic ZrO₂", "formula": "ZrO2", "space_group": "P2_1/c", "defect": "Ir on a site of Zr", "symbol": "Ir_Zr(-1)", "charge": -1, "series": ["Core-level shifts of the host's atoms around a guest on a site of Zr in monoclinic ZrO₂"], "method": "Every value is calculated by DFT, and not measured, in the plane-wave PAW program VASP 6.6.1. The cell has 144 sites, on a lattice from r²SCAN in our DFT code, with one mean-value k-point, a cutoff of 410 eV and the PAW files Ir, O and Zr_sv. The start is the lowest state of this charge in an earlier search of many sites, shapes and spins, in r²SCAN and HSE06. Its relaxation is in the meta-GGA r²SCAN, as a closed shell. That state's bonds, charges and core levels are used to choose at most three atoms, within 5.5 Å of the defect. On that structure, r²SCAN, the screened hybrid HSE06 and the GGA PBEsol give each one's binding energy as the difference of two total energies (ΔSCF), without and with a whole core hole. Its electron leaves the cell, the valence electrons relax, and the atoms and the other core electrons are held. The hole has no spin, and there is no spin–orbit coupling. Such an energy holds a constant of the PAW file, so only its shift is given, from a reference in the same supercell. Our own code aligns each cell with the perfect one by its far atoms' core levels, and takes out the potential of a charged defect's images, as Kumagai and Oba's point charges (Phys. Rev. B 89, 195205) in the crystal's calculated static permittivity. Bader charges are from critic2, with the smooth valence density summed in the whole density's basins, so they can differ from all-electron ones. The warm-ups start from neutral atoms' density, which in a charged cell draws a harmless warning from VASP's mixer (BRMIX).", "definitions": "A positive shift is to a higher binding energy. It's that between two peaks of one sample, with one Fermi level, in the limit of few defects. A defect that moves the Fermi level also moves all the peaks together, which isn't counted. A charged defect's own potential is counted, with no screening by free carriers or by a nearby defect of the other sign. The initial-state part is from the Kohn–Sham core level in the ground state, and the screening part is the rest, which is negative where the electrons screen the hole better than at the reference. The final state is the one that an SCF with a closed shell reached, and there are no satellites, widths or intensities. Few atoms lie beside a dilute defect, so a shift doesn't show that its peak could be seen. A small v is a vacancy.", "lab_check": "This method missed its lab check, whose mark was a mean miss of 25%. On 36 shifts of a host's atom with one or two known bonds changed, r²SCAN's mean miss was 0.63 eV, or 56% of the measured shifts' mean size (59% in HSE06 and 52% in PBEsol). Of the 34 that were measured at 0.3 eV or more, it gave 33 the right sign and 1 almost no shift, but it gave the smaller shift of Si–H in silicon the wrong sign. All are lines of O, C, Si, Ge or As, so no metal's line was checked, and none was measured at a lone defect in a bulk crystal. They are of the same bond at a surface, at an interface or in a film, where its strain, screening and charge differ. Our shift was too large in 13 of the 14 where our defect was charged (mostly O–H), and too small in 15 of the 22 where it was neutral. On 6 shifts between two forms of a guest, mostly in heavily doped or implanted samples, r²SCAN's mean miss was 2.55 eV (89%), with every sign right. Most of that miss is from two shifts in SiO₂ between forms of opposite charge, which it made about 2.5 times too large.", "known_error": "In our tests in r²SCAN, a cell about twice as large moved 35 shifts at 16 charged defects by a mean 0.02 eV (1.5% of their mean size) and at most 0.08, and 12 shifts at 6 neutral ones by a mean 0.04 eV (6%) and at most 0.15, at a deep defect in silicon. A cutoff of 600 eV with harder PAW files for the light elements moved 20 shifts by a mean 0.01 eV (0.7%). Like atoms' core levels in the perfect cells differ by up to 0.04 eV, and mostly by under 0.01, so a shift of under 0.1 eV means little. Searching 47 defects again, with three times the random moves, found a state that was over 0.1 eV lower at 5 of their 154 stable charges (3%), all in oxides.", "notes": ["Ir's own line isn't given, as this defect is the reference for Ir's other forms in this crystal."], "lines": [{"line": "O 1s", "atom": "O3", "which": "the O whose bonds the defect changes most, or one of several such, which is on or near a site of its own, 2.0 Å from the nearest part of the defect", "neighbours_in_r²SCAN": "1 Ir at 2.02 Å and 2 Zr at 2.04 to 2.09 Å", "Bader_charge_in_r²SCAN_e": -1.17, "against": "the line of O on the same kind of site in the perfect crystal", "shift_eV": {"r²SCAN": 0.18, "HSE06": 0.16, "PBEsol": 0.23}, "shift_from_the_mean_line_of_all_its_sites_eV": {"r²SCAN": -0.05, "HSE06": -0.09, "PBEsol": 0.0}, "agreement_between_methods": "The three methods agree on the sign. They span 0.07 eV, or 37% of their mean size.", "parts_in_r²SCAN_eV": {"initial_state": 0.34, "screening": -0.16}, "alignment_and_images_included_in_r²SCAN_eV": -0.22, "reference_sites_in_r²SCAN": [{"share": 0.5, "neighbours": "4 Zr at 2.15 to 2.27 Å", "Bader_charge_e": -1.36, "shift_from_the_mean_eV": 0.22}, {"is_this_atom's": true, "share": 0.5, "neighbours": "3 Zr at 2.05 to 2.16 Å", "Bader_charge_e": -1.3, "shift_from_the_mean_eV": -0.22}]}, {"line": "O 1s", "atom": "O8", "which": "of the O at and around the defect, the one with the largest initial-state shift, which is on or near a site of its own, 2.9 Å from the nearest part of the defect", "neighbours_in_r²SCAN": "3 Zr at 2.07 to 2.13 Å", "Bader_charge_in_r²SCAN_e": -1.3, "against": "the line of O on the same kind of site in the perfect crystal", "shift_eV": {"r²SCAN": -0.85, "HSE06": -0.91, "PBEsol": -0.82}, "shift_from_the_mean_line_of_all_its_sites_eV": {"r²SCAN": -0.63, "HSE06": -0.66, "PBEsol": -0.6}, "agreement_between_methods": "The three methods agree on the sign. They span 0.09 eV, or 10% of their mean size.", "parts_in_r²SCAN_eV": {"initial_state": -0.82, "screening": -0.03}, "alignment_and_images_included_in_r²SCAN_eV": -0.21, "reference_sites_in_r²SCAN": [{"is_this_atom's": true, "share": 0.5, "neighbours": "4 Zr at 2.15 to 2.27 Å", "Bader_charge_e": -1.36, "shift_from_the_mean_eV": 0.22}, {"share": 0.5, "neighbours": "3 Zr at 2.05 to 2.16 Å", "Bader_charge_e": -1.3, "shift_from_the_mean_eV": -0.22}]}, {"line": "Zr 3d", "atom": "Zr15", "which": "of the Zr at and around the defect, the one with the largest initial-state shift, which is on or near a site of its own, 3.7 Å from the nearest part of the defect", "neighbours_in_r²SCAN": "7 O at 2.05 to 2.31 Å", "Bader_charge_in_r²SCAN_e": 2.65, "against": "the line of Zr in the perfect crystal", "shift_eV": {"r²SCAN": -0.46, "HSE06": -0.43, "PBEsol": -0.46}, "agreement_between_methods": "The three methods agree on the sign. They span 0.03 eV, or 7% of their mean size.", "parts_in_r²SCAN_eV": {"initial_state": -0.37, "screening": -0.09}, "alignment_and_images_included_in_r²SCAN_eV": -0.21, "reference_sites_in_r²SCAN": [{"neighbours": "7 O at 2.05 to 2.27 Å", "Bader_charge_e": 2.66}]}], "structure_in_r²SCAN": {"shape": "One Ir lies 0.31 Å from a 7-fold site of Zr, with 6 O at 2.01 to 2.21 Å.", "largest_force_eV_per_Å": 0.03, "triplet_above_the_closed_shell_at_this_structure_and_k_point_eV": 1.91, "nearest_and_most_shifted_atoms": {"columns": "atom, x, y and z (Å from the defect's middle), Bader charge (e), and initial-state shift (eV; O 1s and Zr 3d) from its own site in the perfect crystal, or for one of the defect's own atoms from its reference", "rows": ["Ir1 0.000 0.000 0.000 +1.40 –", "O2 -1.730 1.013 -0.010 -1.17 +0.18", "O3 -0.735 -0.849 -1.678 -1.17 +0.34", "O4 1.133 1.464 -0.973 -1.25 +0.19", "O5 -1.036 -1.550 0.962 -1.20 -0.06", "O6 1.664 -1.207 -0.679 -1.27 -0.11", "O7 0.753 1.249 1.663 -1.27 -0.21", "O8 1.411 -1.370 2.130 -1.30 -0.82", "Zr9 -2.433 0.337 -1.930 +2.65 -0.12", "Zr10 0.518 -2.318 -2.337 +2.65 -0.15", "Zr11 2.733 0.300 -1.929 +2.66 -0.13", "Zr12 2.282 2.429 0.705 +2.66 -0.18", "O13 -1.204 1.802 -2.667 -1.30 -0.13", "Zr14 2.286 -2.695 0.712 +2.67 -0.27", "Zr15 -0.315 -2.235 2.879 +2.65 -0.37", "O16 3.523 0.998 -0.058 -1.30 -0.13", "Zr17 1.883 0.264 3.305 +2.65 -0.36", "Zr18 -2.852 2.505 0.708 +2.63 -0.32", "O19 3.152 -3.481 2.576 -1.29 -0.25", "O20 3.521 -4.220 -0.049 -1.31 -0.24"]}, "primitive_cell_Å": ["5.1534 0.0000 -0.0098", "0.0000 5.2249 0.0000", "-0.8617 0.0000 5.2606"], "supercell_matrix": [[-1, -2, -1], [1, -2, 1], [-2, 1, 1]], "nearest_image_Å": 12.5}, "run_times": ["r²SCAN relaxation in VASP, with core levels and a triplet's single point (144 atoms): 1,079 s on 16 vCPUs (AMD EPYC).", "r²SCAN relaxation of the perfect cell in VASP, with core levels and Bader charges (144 atoms): 405 s on 16 vCPUs (AMD EPYC).", "r²SCAN single point in VASP, and its Bader charges in critic2, 2 runs (144 atoms): 212 to 312 s each on 16 vCPUs (AMD EPYC).", "r²SCAN single points without a core hole and with each, in VASP, from a semilocal warm-up, 3 runs (144 atoms): 577 to 1,170 s each on 16 vCPUs (AMD EPYC, Intel Xeon).", "HSE06 single point without a core hole, in VASP, from a semilocal warm-up, 2 runs (144 atoms): 998 to 1,351 s each on 16 vCPUs (AMD EPYC).", "HSE06 single point with a core hole, in VASP, from a semilocal warm-up, 6 runs (144 atoms): 1,065 to 1,563 s each on 16 vCPUs (AMD EPYC, Intel Xeon).", "PBEsol single points without a core hole and with each, in VASP, from a semilocal warm-up, 3 runs (144 atoms): 239 to 777 s each on 16 vCPUs (AMD EPYC).", "PBEsol single point without a core hole, in VASP, from a semilocal warm-up (144 atoms): 140 s on 16 vCPUs (AMD EPYC)."]}